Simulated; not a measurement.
{"formula": "Mg2GeO4", "space_group": "Pnma", "property": "point defect", "of": {"defect": "Al on Ge's site"}, "method": {"name": "r²SCAN supercell at one k-point, searched from several starting structures in PBEsol, relaxed in VASP, given its energies by single points in our DFT code, corrected for its size, and set against HSE06's band edges", "program": "VASP 6.6.1 for the supercells' structures, with our DFT code for their energies, our DFT code for the band edges and the permittivity, and pydefect 0.10.1 for the correction", "known_error": "Twenty-four acceptors' levels were 0.26 eV from measured ones on average, and mostly too deep, and localised holes were up to 0.8 eV too deep; formation energies were 0.5 eV off for Schottky and Frenkel pairs, nearly all in halides, and a like calculation of neutral oxygen vacancies was 0.8 eV off. All those tests but the oxygen vacancies' had VASP's energies for the supercells, and not our DFT code's. The cells weren't relaxed again in our DFT code, which would usually change the energies only slightly. A capture's relaxation and emission peak are more sensitive to that."}, "notes": ["Charges from +1 to −1 were calculated, in a supercell of 112 atoms whose images lie 11.5 Å apart. There, at one mean-value k-point, away from Γ, VASP relaxed nine defect structures with PBEsol, and then, with r²SCAN, the best at each charge that the defect held. A relaxation stops, often at its first step in the second functional, once it is predicted to gain under 4 meV more in the first or 8 meV in the second, and that gain is counted. One that runs out of steps may have up to 50 meV left. The size correction (after Kumagai and Oba) uses a static permittivity of 7.4 to 7.7 by axis.", "The remaining notes are on the crystal's structure and ground state.", "A real form can lie above another if it is made at high pressure or temperature. DFT can also misrank two forms, as r²SCAN puts rutile above anatase, and hcp Co above bcc.", "The gap in r²SCAN is typically 20 to 30% too narrow, by our tests."], "caution": "Some of these results are doubtful; see the notes after them.", "values": {"host_band_gap_eV": 5.47, "stable_charges": [0, -1], "further_charges_may_be_stable": true, "transition_levels": [{"charges": "0/-1", "above_valence_band_eV": 2.03, "below_conduction_band_eV": 3.44, "kind": "hole localised at the defect"}], "formation_energy_with_fermi_level_at_valence_band_top_eV": {"+1": null, "0": 1.98, "-1": 4.01}, "formation_energy_with_fermi_level_in_mid_gap_eV": 1.27, "growth_for_these_energies": {"favours_the_defect": "most", "chemical_potentials_from_elements_at_0_K_eV": {"Al": -6.69, "Ge": -3.46}, "in_equilibrium_with": ["O₂ gas at 1000 K and 1 bar", "solid Mg₁₄Ge₅O₂₄ from the Materials Project", "solid MgAl₂O₄ from the Materials Project"]}, "unpaired_electrons": {"0": 1, "-1": 0}, "capture_of_a_carrier": {"charge_before": 0, "captures": "electron", "zero_phonon_line_eV": 3.44, "relaxation_energy_eV": 1.33, "mean_phonon_energy_meV": 64, "huang_rhys_factor": 20.6, "classical_barrier_to_nonradiative_capture_eV": 0.84, "emission_peak_if_radiative_eV": 2.11, "emission_width_at_300_K_eV": 0.75}}, "structure": {"cell": {"a": 10.292, "b": 6.023, "c": 4.913}, "sites": [["Mg", "4a", 0, 0, 0], ["Mg", "4c", 0.2243, 0.25, 0.4928], ["Ge", "4c", 0.4053, 0.25, 0.9356], ["O", "4c", 0.06, 0.25, 0.7292], ["O", "4c", 0.4082, 0.25, 0.2883], ["O", "8d", 0.1647, 0.521, 0.2661]], "relaxed_in": "r²SCAN", "starting_structure": "a calculated one from the Materials Project"}, "ground_state": {"method": "r²SCAN", "program": "our DFT code", "energy_above_hull_meV_per_atom": 18, "magnetic_order": "none"}, "notes_on_the_results": {"notes": ["Aligned by the mean electrostatic potential, HSE06's valence-band top lies 0.85 eV below r²SCAN's, and its conduction-band bottom 0.27 eV above r²SCAN's, whose gap is 4.35 eV with the supercell's settings. Unless it is said below, a deep level stays put while those edges move, so its depth changes by that edge's shift.", "The formation energies and levels are from single points in our DFT code with r²SCAN, at the same k-point, on the structures that VASP relaxed: the perfect cell's and the defect's at charges of +1, 0 and −1, and also as the trapped hole distorts it. The elements' energies are our DFT code's too, as the chemical potentials are. The structures, the spins, the orbitals that decide which states count and the relaxation that follows a capture are VASP's. So are r²SCAN's own gap and band edges above, and the energy by which the perfect crystal traps a carrier, which therefore compares only roughly with the energies here.", "At the level (0/−1) the hole is localised on a single O (one with 1 Al and 3 Mg neighbours). Its energy is taken from the orbital that it empties, in the distorted cell with that orbital filled, since r²SCAN would spread it out, and moves with the valence-band top from r²SCAN to HSE06. It isn't known whether the defect can turn positive, since no starting structure put a second hole into the first one's distortion.", "At a charge of −1, it has 4 O at 1.73 to 1.78 Å, where Ge had 4 O at 1.73 to 1.79 Å. At a charge of 0 the defect has the localised hole. 67% of its orbital is on one O, with 23% on another O nearby. The first O's bond to Al, of 1.77 Å, lengthens by 0.05 Å, and its 3 bonds to Mg, of 2.00 to 2.15 Å, lengthen by between 0.09 and 0.29 Å.", "At a charge of 0 the defect can capture an electron from the conduction-band bottom, which frees 3.44 eV. The atoms then move, by 2.1 amu^½ Å in mass-weighted distance, and give 1.33 eV to phonons, so the emission peaks at 2.11 eV. Of that relaxation, 0.37 eV is the correction for the cell's size, mostly for the ions' polarisation beyond it. The motion and its forces are only those within the cell. By the forces that set off that motion, the phonons' mean energy is 64 meV, and so the Huang–Rhys factor is 21. That makes the band 0.69 eV wide at half its height in the cold, and 0.75 eV at 300 K. The two states' parabolas cross 0.84 eV up, which is the classical barrier to capture without light. Any error in HSE06's gap passes into these energies. Stiff modes rule the phonons' mean energy, so the Huang–Rhys factor is a lower bound. In our tests in GaN, this method's emission peaks were 0.15 to 0.9 eV too low.", "By this method a hole also traps itself in the perfect crystal, by 0.74 eV, so no more than the rest of its depth binds it to the defect.", "O₂ is taken as no richer than at 1000 K and 1 bar, and all else is at 0 K. With the Fermi level less than 1.46 eV below the conduction-band bottom its energy is below zero, so it would form until it had pushed the Fermi level back.", "Only the nearest neighbours are listed, so longer bonds may be left out. HSE06 often makes so wide a gap too narrow, by a few tenths of an eV or, in the widest, by over 2 eV, so levels may lie further from one edge or both than is given, and one just inside the true gap may be missed. The edges' error also passes into the formation energies of charged states, and of those with a shallow or localised carrier.", "With two or more holes, this defect may have a lower structure than the search found, since two O atoms can then bond, and not every pair was tried. So the values that this is likeliest to change aren't given, and the others are for the structures that were found.", "The remaining notes are on the crystal's structure and ground state.", "The crystal lies 18 meV per atom above another structure of this formula, a measured one (COD 9010486) in space group Fd-3m."]}, "run_times": {"this_property": ["Our DFT code, r²SCAN single point, 6 runs: from 12 s (28 atoms, 36 k-points) to 3.2 min (112 atoms, 1 k-point, spin-polarised) on 4 vCPUs, summing to 9.0 min.", "Our DFT code, HSE06 single point (28 atoms, 16 k-points): 42 s on 16 vCPUs (AMD EPYC).", "Our DFT code, r²SCAN single point with band energies, 2 runs (28 atoms, 64 k-points): 22 s (bands at 4 k-points) and 49 s (bands at 14 k-points) on 4 vCPUs.", "Our DFT code, r²SCAN DFPT Γ-point phonons, permittivity and Born charges with their ground state (28 atoms, 36 k-points, further k-points of its own for the field's response): 74 s on 16 vCPUs (AMD EPYC).", "pydefect, finite-size charge corrections, 18 runs: 2 to 4 s each on 4 vCPUs, summing to 52 s.", "Its runs, timed or not, include those on the perfect crystal, and any on an element, but not those behind its hull of competing phases."]}}